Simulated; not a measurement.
{"formula": "KBa2CeF8", "space_group": "I-4m2", "property": "electric field gradients and quadrupole couplings", "method": {"name": "r²SCAN+U (U = 1 eV on Ce)", "program": "dft", "known_error": "In our tests on 74 crystals, none a known magnet or with a U, 83 quadrupole couplings lay typically 10% from the measured ones, but small ones can be far off, and in four salts with nearly degenerate d orbitals Fe's Mössbauer splittings were mostly 1.6 to 3 times too large."}, "notes": ["The gradients are for atoms at rest. Vzz is the tensor's principal value of largest size. A coupling is the size of eQVzz/h, for the isotope's tabulated quadrupole moment Q (Stone, IAEA, INDC(NDS)-0833, 2021). A site's number counts its element's sites in the structure's order.", "Spin–orbit coupling is left out, which can move the gradients at and beside Ce. In our tests it moved some heavy elements' by next to nothing, and Bi's in Bi₂Se₃ by over half.", "The gradients are those of the magnetic state, whose order, uneven filling of the orbitals or slight distortion can give a site a gradient or an asymmetry that the structure's symmetry forbids. Where it makes a site's atoms differ, the largest is given. An NQR line leaves out the hyperfine field of that order, which would split it.", "The remaining notes are on the crystal's structure and ground state.", "In our tests on UO₂, CeO₂ and CeF₃, the gap in r²SCAN+U was about 1 to 3 eV too narrow (against the measured gaps in Chen and Kaltsoyannis, J. Phys. Chem. C 126, 11426, 2022; Lukens et al., Chemical Science, 2023; and Itoh et al., Journal of Luminescence, 2009).", "r²SCAN+U can choose the wrong magnetic order, or give one to a crystal that really has none."], "caution": "Some of these results are doubtful; see the notes after them.", "values": {"sites": {"K": {"Vzz_1e21_V_per_m2": -0.77, "asymmetry": 0.15, "Vzz_axis": "along c", "isotope": "39K", "quadrupole_coupling_size_MHz": 1.12, "highest_NQR_line_MHz": 0.563}, "Ba1": {"Vzz_1e21_V_per_m2": -5.63, "asymmetry": 0.2, "isotope": "137Ba", "quadrupole_coupling_size_MHz": 32.1, "highest_NQR_line_MHz": 16.2}, "Ba2": {"Vzz_1e21_V_per_m2": 8.62, "asymmetry": 0.3, "isotope": "137Ba", "quadrupole_coupling_size_MHz": 49.2, "highest_NQR_line_MHz": 25.0}, "Ce": {"Vzz_1e21_V_per_m2": null}, "F": {"Vzz_1e21_V_per_m2": 1.8, "asymmetry": 0.39}}}, "structure": {"cell": {"a": 6.026, "c": 12.124}, "sites": [["K", "2a", 0, 0, 0], ["Ba", "2b", 0, 0, 0.5], ["Ba", "2c", 0, 0.5, 0.25], ["Ce", "2d", 0, 0.5, 0.75], ["F", "16j", 0.2299, 0.2626, 0.6347]], "relaxed_in": "r²SCAN+U (U = 1 eV on Ce)", "starting_structure": "a calculated one from the Alexandria database"}, "ground_state": {"method": "r²SCAN+U", "program": "dft", "energy_above_hull_meV_per_atom": 15, "magnetic_order": "ferromagnetic", "kind_of_order_is_decided_in_this_method": false}, "notes_on_the_results": {"notes": ["In 10²¹ V/m², Vzz comes out as −1.17 (asymmetry 0.98) at Ce. That isn't given as a value, since the f shell may be partly filled, and this calculation can't be relied on for which of its orbitals are filled.", "Where the asymmetry is near 1, Vzz's sign and axis say little.", "The remaining notes are on the crystal's structure and ground state.", "The magnetic order is undecided, since the lowest states are too close to rank with confidence.", "An order of the f orbitals strains the crystal by up to 0.4% and shifts atoms by up to 0.02 Å, which is averaged out in the structure that is given.", "The electrons with a U may settle in several states, and this is the lowest that a search found in this cell."]}, "run_times": {"this_property": ["r²SCAN+U single point with electric field gradients (12 atoms, 180 k-points, spin-polarised): 1.7 min on 4 vCPUs (Intel Xeon)."]}}